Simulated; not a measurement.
{"formula": "BaPt4Bi12", "space_group": "Im-3", "property": "Bader charges", "method": {"name": "r²SCAN+rVV10, with Bader's analysis of the density", "program": "our DFT code", "known_error": "In our tests on over 100 crystals, our DFT code's and VASP's mean charges of an element differed by 0.01 e in the median, and by about 0.3 e at most, in perchlorates, where our DFT code's match a calculation with all the electrons."}, "notes": ["A Bader charge is not an oxidation state: in a salt it's usually smaller, and in an alloy it also counts how the atoms share the space.", "Our own script averages the atoms' charges, and gives any maximum of the density on a bond between two like atoms of a non-metal or metalloid to those atoms.", "Electrons between the atoms, as in an electride, count as an atom's unless the density has a maximum there.", "The values leave out spin–orbit coupling."], "structure": {"cell": {"a": 9.948}, "sites": [["Ba", "2a", 0, 0, 0], ["Pt", "8c", 0.25, 0.25, 0.25], ["Bi", "24g", 0, 0.1597, 0.3403]], "relaxed_in": "r²SCAN+rVV10", "starting_structure": "a calculated one from the Alexandria database"}, "values": {"mean_charges_e": {"Ba": 1.26, "Pt": -0.9, "Bi": 0.19}, "mean_basin_volumes_Å3": {"Ba": 28.5, "Pt": 24.8, "Bi": 30.4}}, "ground_state": {"method": "r²SCAN+rVV10", "program": "our DFT code", "energy_above_hull_meV_per_atom": 33, "magnetic_order": "none"}, "run_times": {"this_property": ["Our DFT code, r²SCAN+rVV10 single point with Bader charges (17 atoms, 6×6×6 k-mesh): 19 s on 16 vCPUs (AMD EPYC)."]}}